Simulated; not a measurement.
{"formula": "NiPSe", "space_group": "P2_13", "property": "electric field gradients and quadrupole couplings", "method": {"name": "r²SCAN", "program": "our DFT code", "known_error": "In our tests on 74 crystals, 83 quadrupole couplings of various elements lay typically 10% from the measured ones, and within 25% four times in five, though small ones can be far off."}, "notes": ["The gradients are for atoms at rest. Vzz is the tensor's principal value of largest size. A coupling is the size of eQVzz/h, for the isotope's tabulated quadrupole moment Q (Stone, IAEA, INDC(NDS)-0833, 2021).", "The gradient at Ni is less sure than the known error says. In our repeats of gradients over 0.3 × 10²¹ V/m² that passed our other checks, our DFT code's and VASP's sizes differed by over a quarter at 17 of 48 sites of Ni and 12 of 44 of Ir, against 4% of all others."], "caution": "Some of these results are doubtful; see the notes after them.", "structure": {"cell": {"a": 5.698}, "sites": [["Ni", "4a", 0.0145, 0.0145, 0.0145], ["P", "4a", 0.6163, 0.6163, 0.6163], ["Se", "4a", 0.3818, 0.3818, 0.3818]], "relaxed_in": "r²SCAN", "starting_structure": "a calculated one from the Alexandria database"}, "values": {"sites": {"Ni": {"Vzz_1e21_V_per_m2": -1.78, "asymmetry": 0.0, "Vzz_axis": "along ⟨111⟩", "isotope": "61Ni", "quadrupole_coupling_size_MHz": 6.97, "highest_NQR_line_MHz": 3.48}, "P": {"Vzz_1e21_V_per_m2": 7.14, "asymmetry": 0.0}, "Se": {"Vzz_1e21_V_per_m2": 13.7, "asymmetry": 0.0}}}, "ground_state": {"method": "r²SCAN", "program": "our DFT code", "energy_above_hull_meV_per_atom": 60, "magnetic_order": "none"}, "notes_on_the_results": {"notes": ["Among the atoms of Ni, Vzz lies along 4 different directions.", "By Löwdin's projections, Ni's d orbitals hold 8.75 electrons, and dxy + dx²−y² − (dxz + dyz)/2 − dz² is −0.07, with z along the axis of Vzz. These counts move charge from anions to cations, so they compare only between sites with like neighbours, and to about 0.03 electron. A positive imbalance makes Vzz more positive, but uneven p orbitals, which aren't counted, often outweigh it.", "At P and Se, a coarser mesh of k-points may change the gradient by up to a quarter, or by 0.04 × 10²¹ V/m² where it is small.", "The remaining notes are on the crystal's structure and ground state.", "Another structure of this formula, one built by analogy with a form of PdPSe, in space group Pbcn, lies 31 meV per atom below the crystal."]}, "run_times": {"this_property": ["Our DFT code, r²SCAN single point with electric field gradients, 2 runs (12 atoms): 45 s (432 k-points) and 82 s (1,024 k-points) on 4 vCPUs (Intel Xeon).", "Our DFT code, r²SCAN single point (12 atoms, 432 k-points): 66 s on 4 vCPUs (Intel Xeon).", "Together these used 13 vCPU-minutes."]}}